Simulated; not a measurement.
{"formula": "Ni3TeO6", "space_group": "R-3", "property": "altermagnetism and spin splitting", "method": {"name": "r²SCAN+U (U = 2.4 eV on Ni)", "program": "dft", "known_error": "Its classing of a given order agreed with a second analysis for all 137 antiferromagnets in our tests, so it is as sure as the calculated order and structure."}, "notes": ["These values belong to the calculated collinear order, which may well not be the real one, and another order would have others.", "The values leave out spin–orbit coupling.", "The remaining notes are on the crystal's structure and ground state.", "In our tests on oxides of divalent Mn or Ni, the gap in r²SCAN with a U was mostly too narrow, by up to 1.8 eV.", "r²SCAN+U can choose the wrong magnetic order, or give one to a crystal that really has none."], "values": {"is_altermagnet": false, "largest_spin_moment_within_a_sphere_μB": 1.7}, "measured": ["Measured on Ni3TeO6 (R3): ordered moment 2.03 μB (for Ni, neutron powder diffraction).", "Measured on Ni3TeO6 (R3): ordered moment 1.93 μB (for Ni, taken as equal on the three Ni sites, at 1.5 K, by neutron diffraction, on a powder)."], "structure": {"cell": {"a": 8.555, "c": 10.311}, "sites": [["Ni", "18f", 0.0446, 0.2644, 0.2088], ["Te", "3a", 0, 0, 0], ["Te", "3b", 0, 0, 0.5], ["O", "18f", 0.0259, 0.1882, 0.8837], ["O", "18f", 0.0302, 0.2026, 0.3989]], "relaxed_in": "r²SCAN+U (U = 2.4 eV on Ni)", "starting_structure": "a calculated one from the Alexandria database"}, "ground_state": {"method": "r²SCAN+U", "program": "dft", "energy_above_hull_meV_per_atom": 39, "magnetic_order": "antiferromagnetic"}, "notes_on_the_results": {"notes": ["In the calculated order, spins are opposed in all of the Ni–Ni pairs at 3.14 Å and in 1/3 at 3.19 Å. The real crystal's pattern can be another.", "It isn't an altermagnet, since an inversion takes one spin's atoms to the other's, which makes the two spins' bands the same at every k-point. None of the orders that were searched is one.", "The remaining notes are on the crystal's structure and ground state.", "The crystal lies 39 meV per atom above another structure of this formula, a measured one (COD 2211031) in space group R3."]}}